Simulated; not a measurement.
{"formula": "TaNb14Sb", "space_group": "P4/mmm", "property": "Bader charges", "method": {"name": "r²SCAN, with Bader's analysis of the density", "program": "our DFT code", "known_error": "In our tests on over 100 crystals, our DFT code's and VASP's mean charges of an element differed by 0.01 e in the median, and by about 0.3 e at most, in perchlorates, where our DFT code's match a calculation with all the electrons."}, "notes": ["Sites are numbered by element in the order of the structure's list, and are given only where an element's atoms differ by 0.05 e or more.", "A Bader charge is not an oxidation state: in a salt it's usually smaller, and in an alloy it also counts how the atoms share the space.", "Our own script averages the atoms' charges, and gives any maximum of the density on a bond between two like atoms of a non-metal or metalloid to those atoms.", "Electrons between the atoms, as in an electride, count as an atom's unless the density has a maximum there.", "The values leave out spin–orbit coupling."], "structure": {"cell": {"a": 6.634, "c": 6.641}, "sites": [["Ta", "1a", 0, 0, 0], ["Nb", "1b", 0, 0, 0.5], ["Nb", "1d", 0.5, 0.5, 0.5], ["Nb", "2e", 0, 0.5, 0.5], ["Nb", "2f", 0, 0.5, 0], ["Nb", "8r", 0.2456, 0.2456, 0.2552], ["Sb", "1c", 0.5, 0.5, 0]], "relaxed_in": "r²SCAN", "starting_structure": "a calculated one from the Alexandria database"}, "values": {"mean_charges_e": {"Ta": -0.09, "Nb": 0.09, "Sb": -1.14}, "charges_of_unlike_sites_e": {"Nb1": -0.07, "Nb2": 0.06, "Nb3": 0.1, "Nb4": 0.12, "Nb5": 0.1}, "mean_basin_volumes_Å3": {"Ta": 19.0, "Nb": 17.8, "Sb": 24.4}}, "ground_state": {"method": "r²SCAN", "program": "our DFT code", "energy_above_hull_meV_per_atom": 48, "magnetic_order": "none"}, "run_times": {"this_property": ["Our DFT code, r²SCAN single point with Bader charges (16 atoms, 686 k-points): 46 s on 16 vCPUs (Intel Xeon)."]}}